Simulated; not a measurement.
{"formula": "Na4In3AlS8", "space_group": "R-3m", "property": "spin–orbit splittings at the band edges", "method": {"name": "r²SCAN with spin–orbit coupling", "program": "dft", "known_error": "In our tests on 11 semiconductors with no atom heavier than tellurium, r²SCAN's split-off energies were typically 5% under the measured ones (in Carrier and Wei, arXiv:cond-mat/0403409), while its gaps are usually too narrow, and its spin splittings have had only one test against measurement (Sakano et al., arXiv:1205.3005)."}, "notes": ["The bands, and so the gap, were made self-consistent with spin–orbit coupling, with no atom moved.", "The crystal has an inversion, which with time reversal keeps every level twofold, so no band's spins are split.", "Coordinates of k are in the reciprocal axes of the conventional cell.", "The remaining notes are on the crystal's structure and ground state.", "The gap in r²SCAN is typically 20 to 30% too narrow, by our tests."], "values": {"r²SCAN_gap_without_the_coupling_eV": 2.24, "r²SCAN_gap_with_the_coupling_eV": 2.24, "valence_top_at": "near k = (0.33, 0, 0.83)", "conduction_bottom_at": "Γ", "valence_spin_splitting_meV": 0, "valence_spin_splitting_coefficient_α_eV_Å": 0, "conduction_spin_splitting_meV": 0, "conduction_spin_splitting_coefficient_α_eV_Å": 0}, "structure": {"cell": {"a": 7.523, "c": 19.838}, "sites": [["Na", "3a", 0, 0, 0], ["Na", "9e", 0.5, 0, 0], ["In", "9d", 0.5, 0, 0.5], ["Al", "3b", 0, 0, 0.5], ["S", "6c", 0, 0, 0.2403], ["S", "18h", 0.1583, 0.8417, 0.5711]], "relaxed_in": "r²SCAN", "starting_structure": "a calculated one from the Alexandria database"}, "ground_state": {"method": "r²SCAN", "program": "dft", "energy_above_hull_meV_per_atom": 26, "magnetic_order": "none"}, "notes_on_the_results": {"notes": ["Without the coupling, neither edge is a threefold level that lies clear of the other bands, so no split-off energy is given."]}, "run_times": {"this_property": ["r²SCAN+SOC single point with band energies (16 atoms, 3×3×3 k-mesh, with a search for the band edges over many further k-points): 5 s on 16 vCPUs (Intel Xeon)."]}}